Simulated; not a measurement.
{"material": "Cmc2₁ MoP₂(021) on P6₃/mcm Hf₅Al₃N(10-11)", "family": "joints between two conductors", "design": {"substrate": "Hf5Al3N", "film": "MoP2", "fit": 1}, "method": "One abrupt interface between two stoichiometric slabs in vacuum, at 0 K, with the film strained to the substrate. Indices are on the axes of each space group's standard setting. Each crystal was relaxed beforehand in r²SCAN+rVV10 in VASP. The learned potential PET-MAD ranked its faces and endings, and with D3 chose the arrangement, and but for magnetic metals and some other magnets set the film's thinning and inner displacements and each slab's far face, which DFT holds as they are. r²SCAN+rVV10 in our DFT code (PAW, 480 eV, dipole correction) relaxed up to 6 Å on each side of the interface, and the same atoms of each slab alone, for up to three pairs of endings. The values are those of the pair with the highest work of separation less the cost of its two cuts, which is the potential's less what the bare slabs gain in DFT.", "check_against_measurements": {"summary": "The works were compared with published values for 30 pairs. The 6 pairs of solid elements, whose values rest on estimated surface energies, were 0.27 J/m² off (root mean square), but the 24 of a metal on a carbide, nitride or boride, mostly measured as liquid drops and then raised by 28% (the median by which the solid metals' calculated surface energies exceed their liquids' measured surface tensions), were 1.3 J/m² too high on average, and their differences hardly beat predicting none (1.15 against 1.26 J/m²). The work functions of 41 faces, nearly all of elements, were 0.31 eV off, and 0.11 eV too low on average. Works between other compounds, and the distance, are unchecked. About a fifth of the library was added after this comparison: most of its magnets, ordered alloys and semimetals, every crystal of over 24 atoms, and those with Pr, Nd or a noble gas.", "properties": {"work of separation": {"bar": "missed, with an error in a change of 1.18 J/m², against a bar of 0.45 and 1.44 for predicting no change", "least_change_taken_as_resolved": "1.45 J/m²"}, "contact potential": {"bar": "missed, with an error in a change of 0.41 eV, against a bar of 0.30 and 0.82 for predicting no change", "least_change_taken_as_resolved": "0.45 eV"}}}, "warnings": ["Nothing tests how far the two crystals would react in time, or whether this interface could be grown. Other faces, endings or oxygen contents can give very different values."], "caution": "Some of these results are doubtful; see the notes after them.", "substrate": {"formula": "Hf5Al3N", "space_group": "P6_3/mcm", "lattice_lengths_A": [8.031, 8.031, 5.629], "face": "(10-11)", "cells_in_the_ending": 1, "outer_planes_before_relaxing": "HfAl, HfAl at 0.4 Å, HfAl at 0.8 Å, Hf₂N at 1.5 Å", "on_the_relaxed_bare_face": "each element's outermost atom lies at a depth of 0.0 Å for Hf, 0.1 Å for Al and 1.5 Å for N", "bare_work_function_eV": 3.86}, "film": {"formula": "MoP2", "space_group": "Cmc2_1", "lattice_lengths_A": [3.156, 11.183, 4.99], "face": "(021)", "cells_in_the_ending": 1, "outer_planes_before_relaxing": "P, Mo at 0.8 Å, Mo at 1.2 Å, P at 1.6 Å", "on_the_relaxed_bare_face": "each element's outermost atom lies at a depth of 0.0 Å for P and 0.8 Å for Mo", "note": "The lattice lengths are the unstrained crystal's, and the bare levels the strained film's.", "bare_work_function_eV": 4.78}, "fit": "6 cells of MoP₂(021) on 2 of Hf₅Al₃N(10-11), with [100] along [11-2-3], in 143.7 Å² and 252 atoms; the film is strained by +3.6% and −2.2% in the plane and −0.1% along its normal", "values": {"work_of_separation_J_per_m2": 3.63, "shortest_distance_across_A": 2.24, "contact_potential_eV": 0.92}, "standard_errors": {"work_of_separation_J_per_m2": 0.02, "contact_potential_eV": 0.19, "shortest_distance_across_A": 0.03}, "definitions": {"work_of_separation_J_per_m2": "The energy to part the interface into two relaxed slabs, with the film still strained.", "shortest_distance_across_A": "The shortest distance between an atom of the substrate and one of the film.", "contact_potential_eV": "The film's work function less the substrate's, on the bare faces that join.", "standard_errors": "Rough allowances for tied endings, a field in a slab, charge in r²SCAN's bands or a semimetal's gap on the k-mesh. They aren't statistical, and leave out the method's own error."}, "search": ["the learned potential PET-MAD, with D3's dispersion, relaxed 48 placings of 3 pairs of endings, and has a work of separation of 3.62 J/m² for this one", "Hf₅Al₃N ends, before relaxing and in one cell of its face, in HfAl, HfAl at 0.4 Å, HfAl at 0.8 Å, Hf₂N at 1.5 Å", "MoP₂ ends, before relaxing and in one cell of its face, in P, Mo at 0.8 Å, Mo at 1.2 Å, P at 1.6 Å"], "other_endings": ["in the same DFT with Hf₅Al₃N ending in Hf₂N, HfAl at 0.8 Å, HfAl at 1.2 Å, HfAl at 1.6 Å, which ranks 0.04 J/m² behind: contact potential +1.30 eV and work of separation 3.60 J/m², with a bare work function of 3.48 eV for Hf₅Al₃N and Mo–N nearest across (its joined cell's furthest atom, of Al, moved 0.49 Å)", "in the same DFT with Hf₅Al₃N ending in HfAl, Hf₂N at 0.7 Å, HfAl at 1.4 Å, HfAl at 1.8 Å, which ranks 0.28 J/m² behind: contact potential +0.93 eV and work of separation 3.38 J/m², with a bare work function of 3.85 eV for Hf₅Al₃N and Mo–N nearest across (its joined cell's furthest atom, of Al, moved 1.38 Å; less sure, for a rearranged joined cell and the start of a reaction or of mixing)", "another pair of endings ties with the first, in this ranking or in the potential's alone, so its values could have come first"], "bonding": "shortest distance across 2.24 Å (P–Al, the film's atom first); contacts within 1.17 times their covalent radii and 0.7 Å of both atoms' shortest: P–Al 4.9 per nm² at 2.24–2.57 Å, P–Hf 9.7 per nm² at 2.44–3.21 Å, Mo–Al 7.7 per nm² at 2.59–3.03 Å, Mo–Hf 7.7 per nm² at 2.69–3.33 Å", "structure": {"cell_A": [[-4.016, 8.947, 0.0], [-12.047, -8.947, 0.0], [0.0, 0.0, 40.32]], "symbols": "Hf N Hf Al Hf Hf Al Hf Al Hf N Hf Al Hf Hf Al Hf Al Hf N Hf Al Hf Hf Al Hf Al Hf N Hf Al Hf Hf Al Hf Al Hf N Hf Al Hf Hf Al Hf Al Hf N Hf Al Hf Hf Al Hf Al Hf N Hf Al Hf Hf Al Hf Al Hf N Hf Al Hf Hf Al Hf Al Hf N Hf Al Hf Hf Al Hf Al Hf N Hf Al Hf Hf Al Hf Al Hf N Hf Al Hf Hf Al Hf Al Hf N Hf Al Hf Hf Al Hf Al P P P Mo Mo P P P P Mo Mo P P P P Mo Mo P P P P Mo Mo P P P P Mo Mo P P P P Mo Mo P P P P Mo Mo P P P P Mo Mo P P P P Mo Mo P P P P Mo Mo P P P P Mo Mo P P P P Mo Mo P P P P Mo Mo P P P P Mo Mo P P P P Mo Mo P P P P Mo Mo P P P P Mo Mo P P P P Mo Mo P P P P Mo Mo P P P P Mo Mo P P P P Mo Mo P P P P Mo Mo P P P P Mo Mo P P P P Mo Mo P", "substrate_atoms": 108, "positions_from_the_learned_potential_A": [[-4.87, 3.51, 6.74], [-4.29, 1.55, 6.72], [-11.33, -0.29, 6.89], [-2.36, 4.63, 7.35], [-3.79, 7.12, 7.17], [-5.96, 0.77, 7.85], [-0.79, 0.75, 7.6], [-11.86, -5.4, 7.89], [-10.42, -3.02, 7.71], [-3.09, 2.01, 8.75], [-12.09, -0.09, 8.84], [-12.99, -2.2, 8.84], [-5.67, 2.92, 9.55], [-4.19, 5.31, 9.38], [-10.23, -1.01, 9.84], [-15.35, -0.96, 9.79], [-12.18, -7.16, 10.21], [-13.67, -4.79, 10.04], [-4.95, 0.21, 10.87], [-12.04, -1.88, 10.91], [-11.14, -3.96, 11.02], [-2.42, 1.15, 11.63], [-3.9, 3.53, 11.63], [-13.86, -2.75, 12.01], [-4.79, 6.2, 12.01], [-4.02, 8.88, 12.37], [-6.41, 2.24, 12.43], [-11.14, -1.53, 12.99], [-12.05, -3.64, 13.1], [-12.95, -5.74, 13.21], [-13.62, -0.71, 13.93], [-4.05, 1.73, 13.8], [-10.22, -4.51, 14.18], [-3.27, 4.4, 14.33], [-4.04, 7.08, 14.6], [-1.68, 0.41, 14.52], [-12.92, -3.35, 15.21], [-12.0, -5.41, 15.21], [-7.07, 1.49, 15.21], [-10.42, -2.28, 15.9], [-11.98, 0.03, 16.33], [-1.79, 2.55, 16.18], [-4.75, 2.83, 16.34], [-4.39, 5.5, 16.88], [-14.34, -1.49, 16.89], [-11.25, -5.26, 17.33], [-12.09, -7.38, 16.99], [-8.95, -0.09, 17.57], [-14.05, -4.27, 17.82], [-11.68, -2.52, 18.36], [-6.08, 1.14, 18.19], [-3.08, 1.23, 18.61], [-4.63, 3.63, 19.18], [-9.55, -3.91, 19.56], [-8.88, -5.43, 6.74], [-12.32, 1.55, 6.72], [-3.3, -0.29, 6.89], [-6.37, -4.32, 7.35], [-7.81, -1.83, 7.17], [-13.99, 0.77, 7.85], [-8.82, 0.75, 7.6], [-7.85, 3.54, 7.89], [-6.41, 5.93, 7.71], [-11.12, 2.01, 8.75], [-4.05, -0.09, 8.84], [-4.96, -2.2, 8.84], [-9.69, -6.03, 9.55], [-8.2, -3.64, 9.38], [-2.2, -1.01, 9.84], [-7.32, -0.96, 9.79], [-8.16, 1.79, 10.21], [-9.66, 4.16, 10.04], [-12.98, 0.21, 10.87], [-4.01, -1.88, 10.91], [-7.13, 4.98, 11.02], [-10.45, 1.15, 11.63], [-7.92, -5.42, 11.63], [-5.82, -2.75, 12.01], [-8.8, -2.75, 12.01], [-8.03, -0.06, 12.37], [-10.43, -6.7, 12.43], [-3.11, -1.53, 12.99], [-8.03, 5.31, 13.1], [-8.94, 3.21, 13.21], [-5.63, -0.64, 13.83], [-12.05, 1.63, 13.8], [-6.23, 4.49, 14.22], [-7.3, -4.62, 14.36], [-8.01, -1.92, 14.62], [-9.67, 0.41, 14.66], [-4.97, -3.3, 15.18], [-8.01, 3.6, 15.23], [-11.06, -7.56, 15.16], [-6.59, 6.73, 15.96], [-4.01, 0.13, 16.12], [-9.77, 2.69, 16.32], [-8.79, -6.21, 16.24], [-8.3, -3.57, 17.14], [-6.41, -1.3, 16.79], [-7.22, 3.93, 17.4], [-7.93, 1.78, 17.16], [-0.97, -0.31, 17.4], [-5.69, -3.91, 17.98], [-4.09, -1.51, 18.45], [-14.38, 1.0, 18.23], [-11.44, -0.02, 19.11], [-11.85, 2.67, 18.86], [-5.81, 6.31, 19.22], [-5.8, 3.22, 33.46], [-7.76, 2.36, 33.6], [-3.07, 4.44, 32.29], [-4.05, 2.22, 32.05], [-6.94, 0.93, 31.64], [-6.04, 3.12, 30.84], [-8.51, 2.02, 30.05], [-3.09, 2.64, 29.8], [-5.98, 3.16, 28.7], [-7.0, 0.89, 28.37], [-3.85, 4.1, 27.89], [-8.98, 1.81, 27.14], [-4.11, 2.18, 26.3], [-6.07, 1.32, 26.09], [-8.92, 1.84, 24.98], [-3.94, 4.04, 24.65], [-6.8, 2.77, 24.17], [-4.58, 1.98, 23.37], [-7.1, 0.86, 22.61], [-2.99, 4.42, 22.4], [-4.52, 1.87, 21.1], [-6.95, 2.68, 20.91], [-2.25, 2.99, 20.53], [-7.76, 0.52, 19.83], [-11.82, -1.25, 33.46], [-13.78, -2.12, 33.6], [-9.1, -0.03, 32.29], [-10.07, -2.26, 32.05], [-12.96, -3.54, 31.64], [-12.06, -1.36, 30.84], [-14.54, -2.46, 30.05], [-9.12, -1.83, 29.8], [-12.0, -1.32, 28.7], [-13.02, -3.58, 28.37], [-9.88, -0.38, 27.89], [-2.96, 6.28, 27.14], [-10.14, -2.29, 26.3], [-12.09, -3.15, 26.09], [-2.94, 6.3, 24.98], [-9.96, -0.42, 24.69], [-12.84, -1.69, 24.22], [-10.6, -2.49, 23.49], [-13.12, -3.59, 22.69], [-9.06, -0.05, 22.42], [-10.64, -2.39, 21.3], [-12.94, -1.68, 21.09], [-8.53, -1.6, 20.54], [-13.39, -3.72, 19.91], [-4.46, 0.24, 33.46], [-6.42, -0.63, 33.6], [-1.74, 1.46, 32.29], [-2.71, -0.77, 32.05], [-5.6, -2.05, 31.64], [-4.7, 0.14, 30.84], [-7.17, -0.97, 30.05], [-1.75, -0.34, 29.8], [-4.64, 0.17, 28.7], [-5.66, -2.09, 28.37], [-2.52, 1.12, 27.89], [-7.64, -1.18, 27.14], [-2.78, -0.8, 26.3], [-4.73, -1.66, 26.09], [-7.58, -1.15, 24.98], [-2.61, 1.06, 24.62], [-5.46, -0.2, 24.17], [-3.25, -1.01, 23.38], [-5.72, -2.16, 22.57], [-1.68, 1.45, 22.33], [-3.24, -0.98, 21.13], [-5.63, -0.31, 21.0], [-1.09, -0.01, 20.4], [-6.35, -2.21, 19.56], [-10.48, -4.23, 33.46], [-12.44, -5.1, 33.6], [-7.76, -3.02, 32.29], [-8.73, -5.24, 32.05], [-11.62, -6.53, 31.64], [-10.73, -4.34, 30.84], [-13.2, -5.44, 30.05], [-7.78, -4.82, 29.8], [-10.66, -4.3, 28.7], [-11.68, -6.56, 28.37], [-8.54, -3.36, 27.89], [-1.62, 3.3, 27.14], [-8.8, -5.28, 26.3], [-10.76, -6.13, 26.09], [-1.58, 3.3, 24.98], [-8.62, -3.4, 24.67], [-11.49, -4.68, 24.22], [-9.24, -5.47, 23.47], [-11.78, -6.61, 22.65], [-7.72, -2.95, 22.41], [-9.15, -5.54, 21.27], [-11.56, -4.68, 21.14], [-7.03, -4.4, 20.57], [-12.04, -6.58, 19.67], [-7.14, 6.2, 33.46], [-5.08, -3.61, 33.6], [-4.41, 7.42, 32.29], [-5.39, 5.2, 32.05], [-8.28, 3.91, 31.64], [-7.38, 6.1, 30.84], [-5.83, -3.95, 30.05], [-4.43, 5.62, 29.8], [-7.32, 6.14, 28.7], [-8.34, 3.88, 28.37], [-5.19, 7.08, 27.89], [-6.3, -4.16, 27.14], [-5.45, 5.16, 26.3], [-7.41, 4.31, 26.09], [-6.25, -4.12, 24.98], [-5.29, 7.03, 24.63], [-8.14, 5.75, 24.15], [-5.9, 4.94, 23.43], [-8.4, 3.85, 22.56], [-4.39, 7.45, 22.34], [-5.9, 4.9, 21.23], [-8.24, 5.7, 20.83], [-3.65, 5.9, 20.57], [-8.93, 3.46, 19.58], [-13.16, 1.73, 33.46], [-11.1, -8.08, 33.6], [-10.44, 2.95, 32.29], [-11.41, 0.72, 32.05], [-14.3, -0.56, 31.64], [-13.4, 1.63, 30.84], [-11.86, -8.42, 30.05], [-10.45, 1.15, 29.8], [-13.34, 1.66, 28.7], [-14.36, -0.6, 28.37], [-11.22, 2.61, 27.89], [-0.28, 0.32, 27.14], [-11.48, 0.69, 26.3], [-13.43, -0.17, 26.09], [-0.25, 0.33, 24.98], [-11.29, 2.58, 24.69], [-14.17, 1.29, 24.22], [-11.93, 0.5, 23.53], [-14.5, -0.61, 22.65], [-10.37, 3.01, 22.42], [-11.95, 0.58, 21.37], [-14.27, 1.25, 21.09], [-9.81, 1.45, 20.63], [-14.97, -0.95, 19.62]], "relaxed_positions_A": [[-4.87, 3.51, 6.74], [-4.29, 1.55, 6.72], [-11.33, -0.29, 6.89], [-2.36, 4.63, 7.35], [-3.79, 7.12, 7.17], [-5.96, 0.77, 7.85], [-0.79, 0.75, 7.6], [-11.86, -5.4, 7.89], [-10.42, -3.02, 7.71], [-3.09, 2.01, 8.75], [-12.09, -0.09, 8.84], [-12.99, -2.2, 8.84], [-5.67, 2.92, 9.55], [-4.19, 5.31, 9.38], [-10.23, -1.01, 9.84], [-15.35, -0.96, 9.79], [-12.18, -7.16, 10.21], [-13.67, -4.79, 10.04], [-4.95, 0.21, 10.87], [-12.04, -1.88, 10.91], [-11.14, -3.96, 11.02], [-2.42, 1.15, 11.63], [-3.9, 3.53, 11.63], [-13.86, -2.75, 12.01], [-4.79, 6.2, 12.01], [-4.02, 8.88, 12.37], [-6.41, 2.24, 12.43], [-11.14, -1.53, 12.99], [-12.05, -3.64, 13.1], [-12.95, -5.74, 13.21], [-13.64, -0.72, 13.99], [-4.06, 1.74, 13.81], [-10.2, -4.52, 14.18], [-3.28, 4.42, 14.29], [-4.11, 7.06, 14.57], [-1.68, 0.44, 14.51], [-12.92, -3.36, 15.2], [-12.03, -5.41, 15.21], [-7.09, 1.52, 15.21], [-10.4, -2.3, 15.93], [-11.92, 0.02, 16.42], [-1.83, 2.58, 16.19], [-4.76, 2.8, 16.33], [-4.37, 5.43, 16.84], [-14.36, -1.45, 16.81], [-11.24, -5.25, 17.31], [-12.13, -7.34, 17.04], [-8.89, -0.1, 17.55], [-14.03, -4.2, 17.8], [-11.76, -2.52, 18.32], [-6.08, 1.12, 18.16], [-3.07, 1.2, 18.71], [-4.61, 3.64, 19.21], [-9.56, -3.85, 19.54], [-8.88, -5.43, 6.74], [-12.32, 1.55, 6.72], [-3.3, -0.29, 6.89], [-6.37, -4.32, 7.35], [-7.81, -1.83, 7.17], [-13.99, 0.77, 7.85], [-8.82, 0.75, 7.6], [-7.85, 3.54, 7.89], [-6.41, 5.93, 7.71], [-11.12, 2.01, 8.75], [-4.05, -0.09, 8.84], [-4.96, -2.2, 8.84], [-9.69, -6.03, 9.55], [-8.2, -3.64, 9.38], [-2.2, -1.01, 9.84], [-7.32, -0.96, 9.79], [-8.16, 1.79, 10.21], [-9.66, 4.16, 10.04], [-12.98, 0.21, 10.87], [-4.01, -1.88, 10.91], [-7.13, 4.98, 11.02], [-10.45, 1.15, 11.63], [-7.92, -5.42, 11.63], [-5.82, -2.75, 12.01], [-8.8, -2.75, 12.01], [-8.03, -0.06, 12.37], [-10.43, -6.7, 12.43], [-3.11, -1.53, 12.99], [-8.03, 5.31, 13.1], [-8.94, 3.21, 13.21], [-5.64, -0.63, 13.86], [-12.08, 1.61, 13.82], [-6.23, 4.5, 14.22], [-7.31, -4.64, 14.35], [-8.03, -1.94, 14.62], [-9.67, 0.41, 14.66], [-4.98, -3.29, 15.16], [-8.03, 3.62, 15.25], [-11.09, -7.53, 15.18], [-6.6, 6.71, 16.04], [-3.99, 0.1, 16.12], [-9.78, 2.69, 16.35], [-8.77, -6.24, 16.29], [-8.23, -3.61, 17.15], [-6.39, -1.28, 16.74], [-7.19, 3.94, 17.39], [-7.95, 1.82, 17.17], [-0.99, -0.3, 17.4], [-5.62, -3.84, 18.01], [-4.08, -1.45, 18.5], [-14.38, 0.98, 18.23], [-11.22, -0.17, 19.28], [-11.87, 2.58, 18.95], [-5.81, 6.3, 19.16], [-5.81, 3.26, 33.48], [-7.77, 2.4, 33.63], [-3.09, 4.48, 32.31], [-4.06, 2.26, 32.07], [-6.95, 0.97, 31.66], [-6.06, 3.16, 30.86], [-8.53, 2.06, 30.07], [-3.11, 2.68, 29.82], [-5.99, 3.2, 28.72], [-7.01, 0.93, 28.39], [-3.87, 4.14, 27.92], [-8.99, 1.85, 27.16], [-4.13, 2.22, 26.32], [-6.09, 1.36, 26.12], [-8.94, 1.88, 25.0], [-3.95, 4.08, 24.68], [-6.81, 2.82, 24.19], [-4.58, 2.03, 23.39], [-7.1, 0.91, 22.61], [-2.97, 4.48, 22.42], [-4.49, 1.91, 21.2], [-6.92, 2.74, 20.89], [-2.27, 3.01, 20.54], [-7.77, 0.58, 19.84], [-11.83, -1.21, 33.48], [-13.79, -2.08, 33.63], [-9.11, 0.01, 32.31], [-10.09, -2.22, 32.07], [-12.98, -3.5, 31.66], [-12.08, -1.31, 30.86], [-14.55, -2.42, 30.07], [-9.13, -1.79, 29.82], [-12.02, -1.28, 28.72], [-13.04, -3.54, 28.39], [-9.89, -0.33, 27.92], [-2.97, 6.32, 27.16], [-10.15, -2.25, 26.32], [-12.11, -3.11, 26.12], [-2.93, 6.35, 25.01], [-9.97, -0.38, 24.71], [-12.84, -1.64, 24.23], [-10.59, -2.44, 23.49], [-13.11, -3.54, 22.69], [-9.05, 0.02, 22.43], [-10.66, -2.35, 21.32], [-12.95, -1.64, 21.08], [-8.55, -1.54, 20.54], [-13.46, -3.67, 19.9], [-4.47, 0.28, 33.48], [-6.43, -0.59, 33.63], [-1.75, 1.5, 32.31], [-2.72, -0.73, 32.07], [-5.62, -2.01, 31.66], [-4.72, 0.18, 30.86], [-7.19, -0.93, 30.07], [-1.77, -0.3, 29.82], [-4.66, 0.21, 28.72], [-5.67, -2.05, 28.39], [-2.53, 1.16, 27.92], [-7.66, -1.14, 27.16], [-2.79, -0.76, 26.32], [-4.75, -1.62, 26.12], [-7.59, -1.1, 25.0], [-2.62, 1.1, 24.66], [-5.47, -0.16, 24.18], [-3.25, -0.96, 23.38], [-5.72, -2.12, 22.54], [-1.66, 1.51, 22.35], [-3.23, -0.94, 21.17], [-5.62, -0.26, 20.98], [-1.08, 0.02, 20.42], [-6.46, -2.1, 19.45], [-10.5, -4.19, 33.48], [-12.46, -5.06, 33.63], [-7.77, -2.98, 32.31], [-8.75, -5.2, 32.07], [-11.64, -6.49, 31.66], [-10.74, -4.3, 30.86], [-13.21, -5.4, 30.07], [-7.79, -4.77, 29.82], [-10.68, -4.26, 28.72], [-11.7, -6.52, 28.39], [-8.55, -3.32, 27.92], [-1.63, 3.34, 27.16], [-8.81, -5.24, 26.32], [-10.77, -6.09, 26.12], [-1.58, 3.35, 25.01], [-8.63, -3.35, 24.7], [-11.49, -4.63, 24.23], [-9.25, -5.41, 23.47], [-11.8, -6.53, 22.67], [-7.7, -2.9, 22.4], [-9.18, -5.45, 21.31], [-11.58, -4.64, 21.1], [-7.05, -4.35, 20.55], [-12.08, -6.61, 19.68], [-7.15, 6.25, 33.48], [-5.09, -3.57, 33.63], [-4.43, 7.46, 32.31], [-5.4, 5.24, 32.07], [-8.29, 3.95, 31.66], [-7.39, 6.14, 30.86], [-5.85, -3.91, 30.07], [-4.45, 5.66, 29.82], [-7.33, 6.18, 28.72], [-8.35, 3.92, 28.39], [-5.21, 7.12, 27.92], [-6.32, -4.12, 27.16], [-5.47, 5.2, 26.32], [-7.42, 4.35, 26.12], [-6.26, -4.08, 25.0], [-5.3, 7.08, 24.66], [-8.14, 5.8, 24.17], [-5.9, 5.0, 23.45], [-8.4, 3.89, 22.58], [-4.37, 7.5, 22.36], [-5.89, 4.97, 21.27], [-8.22, 5.72, 20.84], [-3.68, 5.94, 20.59], [-8.93, 3.51, 19.58], [-13.17, 1.77, 33.48], [-11.12, -8.04, 33.63], [-10.45, 2.99, 32.31], [-11.42, 0.77, 32.07], [-14.32, -0.52, 31.66], [-13.42, 1.67, 30.86], [-11.87, -8.38, 30.07], [-10.47, 1.19, 29.82], [-13.36, 1.71, 28.72], [-14.38, -0.56, 28.39], [-11.23, 2.65, 27.92], [-0.29, 0.36, 27.16], [-11.49, 0.73, 26.32], [-13.45, -0.13, 26.12], [-0.26, 0.38, 25.01], [-11.31, 2.62, 24.7], [-14.19, 1.34, 24.23], [-11.94, 0.54, 23.51], [-14.49, -0.56, 22.65], [-10.36, 3.09, 22.43], [-11.98, 0.67, 21.38], [-14.29, 1.34, 21.07], [-9.81, 1.53, 20.63], [-15.06, -0.96, 19.58]], "largest_force_eV_per_A": 0.058}, "notes_on_the_results": {"warnings": ["The joined cell has rearranged, moving an atom of Al in Hf₅Al₃N by 1.3 Å, and another search could end elsewhere."]}, "run_times": ["structure search with the learned potential PET-MAD and D3 (252 atoms): 514 s on 16 vCPUs (Intel Xeon).", "r²SCAN+rVV10 relaxation of a slab in our DFT code, 8 runs (108 to 252 atoms): 124 to 3,758 s each on 16 vCPUs (Intel Xeon).", "r²SCAN+rVV10 single point of a slab in our DFT code, 3 runs (252 atoms): 318 to 374 s each on 60 vCPUs (AMD EPYC, Intel Xeon).", "r²SCAN+rVV10 single point of a slab in our DFT code, 4 runs (108 to 144 atoms): 99 to 311 s each on 16 vCPUs (Intel Xeon)."]}